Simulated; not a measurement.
{"formula": "ScPSe", "space_group": "P4/nmm", "property": "band gap", "method": {"name": "HSE06, without phonons or spin–orbit coupling", "program": "dft", "known_error": "In our tests HSE06 closed several narrow gaps, of up to 0.3 eV, and an optical one of 0.75 eV. A zero can also be false where the real crystal has a lower symmetry."}, "notes": ["The calculation keeps the crystal's symmetry, so it could miss a gap that needs orbitals or charges to order, or atoms to pair."], "values": {"band_gap_eV": 0.0}, "structure": {"origin_choice": 2, "cell": {"a": 3.599, "c": 8.457}, "sites": [["Sc", "2c", 0.25, 0.25, 0.2593], ["P", "2a", 0.75, 0.25, 0], ["Se", "2c", 0.25, 0.25, 0.6297]], "relaxed_in": "r²SCAN", "starting_structure": "a calculated one from the Alexandria database"}, "ground_state": {"method": "r²SCAN", "program": "dft", "energy_above_hull_meV_per_atom": 83, "band_gap_eV": 0.0, "magnetic_order": "none"}, "notes_on_the_results": {"notes": ["The valence and conduction bands overlap, by at least 0.31 eV."]}, "run_times": {"this_property": ["HSE06 single point with band energies (6 atoms, 128 k-points, bands at 10 k-points): 9 s on 16 vCPUs (AMD EPYC)."]}}